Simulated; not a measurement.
{"series": "Ions by the loss of Cl from SiCl₄₋ₙ(NMe2)ₙ, in the gas", "what_changes": "the number of Cl ligands that NMe2 replaces, n", "about": "These values are gathered from the members' own records, and the series may have further members that aren't given here. A pair of members is compared in the methods that have both. The methods disagree on it if two put it in opposite orders, each by more than any stated margin, and it's otherwise too close to tell if one is within that margin. Signs are counted likewise. A percentage is null where the mean size is within the margin. Agreement between methods doesn't show that they're right.", "quantities": [{"quantity": "the threshold at 0 K of dissociative attachment, with the electron on what is lost, in eV", "methods_and_checks": ["A threshold is the least energy that an electron has to bring for the parts at rest, with no barrier or resonance calculated, and a negative one means that the step gives out energy. Single points in PySCF, in a triple-zeta basis with diffuse functions (quadruple zeta for CCSD(T)), on ωB97X-D3(BJ) structures, with a shared spin–orbit shift and, unless the value is vertical, zero-point energy. A member may never have been made. Each ion has the lowest form that any start reached. Other isomers weren't searched for, and may lie lower. Thresholds of attachment aren't checked against measurements."], "members": [{"member": "e⁻ + SiCl4 → SiCl3 + Cl⁻", "ωB97M-V": 1.15, "PBE0-D3(BJ)": 1.03, "r²SCAN-D4": 0.96, "B2GP-PLYP-D3(BJ)": 1.08, "CCSD(T)": 1.16}, {"member": "e⁻ + SiCl3(NMe2) → SiCl2(NMe2) + Cl⁻", "ωB97M-V": 1.22, "PBE0-D3(BJ)": 1.09, "r²SCAN-D4": 1.01, "B2GP-PLYP-D3(BJ)": 1.15, "CCSD(T)": 1.22}, {"member": "e⁻ + SiCl2(NMe2)2 → SiCl(NMe2)2 + Cl⁻", "ωB97M-V": 1.44, "PBE0-D3(BJ)": 1.29, "r²SCAN-D4": 1.2, "B2GP-PLYP-D3(BJ)": 1.36, "CCSD(T)": 1.41}, {"member": "e⁻ + SiCl(NMe2)3 → Si(NMe2)3 + Cl⁻", "ωB97M-V": 1.63, "PBE0-D3(BJ)": 1.47, "r²SCAN-D4": 1.37, "B2GP-PLYP-D3(BJ)": 1.55}], "agreement": {"margin": 0.05, "all methods": {"on_each_member's_sign": {"agree": 4, "disagree": 0}, "on_each_pair's_order": {"agree": 5, "disagree": 0, "too_close_to_tell": 1}}, "PBE0-D3(BJ) against ωB97M-V": {"on_each_member's_sign": {"agree": 4, "disagree": 0}, "on_each_pair's_order": {"agree": 6, "disagree": 0}, "mean_difference": -0.14, "mean_absolute_difference_as_percent_of_the_mean_size": 10.3, "mean_absolute_difference_in_changes_between_members_as_percent_of_their_mean_size": 8.4}, "r²SCAN-D4 against ωB97M-V": {"on_each_member's_sign": {"agree": 4, "disagree": 0}, "on_each_pair's_order": {"agree": 5, "disagree": 0, "too_close_to_tell": 1}, "mean_difference": -0.225, "mean_absolute_difference_as_percent_of_the_mean_size": 16.5, "mean_absolute_difference_in_changes_between_members_as_percent_of_their_mean_size": 14.5}, "B2GP-PLYP-D3(BJ) against ωB97M-V": {"on_each_member's_sign": {"agree": 4, "disagree": 0}, "on_each_pair's_order": {"agree": 6, "disagree": 0}, "mean_difference": -0.075, "mean_absolute_difference_as_percent_of_the_mean_size": 5.5, "mean_absolute_difference_in_changes_between_members_as_percent_of_their_mean_size": 2.4}, "CCSD(T) against ωB97M-V": {"on_each_member's_sign": {"agree": 3, "disagree": 0}, "on_each_pair's_order": {"agree": 3, "disagree": 0}, "mean_difference": -0.00667, "mean_absolute_difference_as_percent_of_the_mean_size": 1.0, "mean_absolute_difference_in_changes_between_members_as_percent_of_their_mean_size": 13.8}}}, {"quantity": "the threshold at 0 K of dissociative ionisation, in eV", "methods_and_checks": ["A threshold is the least energy that an electron has to bring for the parts at rest, with no barrier or resonance calculated, and a negative one means that the step gives out energy. Single points in PySCF, in a triple-zeta basis with diffuse functions (quadruple zeta for CCSD(T)), on ωB97X-D3(BJ) structures, with a shared spin–orbit shift and, unless the value is vertical, zero-point energy. A member may never have been made. Each ion has the lowest form that any start reached. Other isomers weren't searched for, and may lie lower. The check that follows covers only the members that are marked as within it. On 16 measured thresholds of dissociative ionisation (of halomethanes, three hydrides and three carbonyls), ωB97M-V is off by a mean of 0.25 eV (2.1%), which passes the limit of 3% that was set beforehand, as do its trends."], "members": [{"member": "e⁻ + SiCl4 → SiCl3⁺ + Cl + 2 e⁻", "ωB97M-V": 12.49, "PBE0-D3(BJ)": 12.5, "r²SCAN-D4": 12.51, "B2GP-PLYP-D3(BJ)": 12.43, "CCSD(T)": 12.52}, {"member": "e⁻ + SiCl3(NMe2) → SiCl2(NMe2)⁺ + Cl + 2 e⁻", "ωB97M-V": 11.36, "PBE0-D3(BJ)": 11.34, "r²SCAN-D4": 11.33, "B2GP-PLYP-D3(BJ)": 11.24, "CCSD(T)": 11.34}, {"member": "e⁻ + SiCl2(NMe2)2 → SiCl(NMe2)2⁺ + Cl + 2 e⁻", "ωB97M-V": 10.7, "PBE0-D3(BJ)": 10.68, "r²SCAN-D4": 10.67, "B2GP-PLYP-D3(BJ)": 10.58, "CCSD(T)": 10.66}, {"member": "e⁻ + SiCl(NMe2)3 → Si(NMe2)3⁺ + Cl + 2 e⁻", "ωB97M-V": 9.99, "PBE0-D3(BJ)": 9.97, "r²SCAN-D4": 9.96, "B2GP-PLYP-D3(BJ)": 9.86}], "agreement": {"margin": 0.05, "all methods": {"on_each_member's_sign": {"agree": 4, "disagree": 0}, "on_each_pair's_order": {"agree": 6, "disagree": 0}}, "PBE0-D3(BJ) against ωB97M-V": {"on_each_member's_sign": {"agree": 4, "disagree": 0}, "on_each_pair's_order": {"agree": 6, "disagree": 0}, "mean_difference": -0.0125, "mean_absolute_difference_as_percent_of_the_mean_size": 0.2, "mean_absolute_difference_in_changes_between_members_as_percent_of_their_mean_size": 1.1}, "r²SCAN-D4 against ωB97M-V": {"on_each_member's_sign": {"agree": 4, "disagree": 0}, "on_each_pair's_order": {"agree": 6, "disagree": 0}, "mean_difference": -0.0175, "mean_absolute_difference_as_percent_of_the_mean_size": 0.2, "mean_absolute_difference_in_changes_between_members_as_percent_of_their_mean_size": 1.8}, "B2GP-PLYP-D3(BJ) against ωB97M-V": {"on_each_member's_sign": {"agree": 4, "disagree": 0}, "on_each_pair's_order": {"agree": 6, "disagree": 0}, "mean_difference": -0.107, "mean_absolute_difference_as_percent_of_the_mean_size": 1.0, "mean_absolute_difference_in_changes_between_members_as_percent_of_their_mean_size": 2.6}, "CCSD(T) against ωB97M-V": {"on_each_member's_sign": {"agree": 3, "disagree": 0}, "on_each_pair's_order": {"agree": 3, "disagree": 0}, "mean_difference": -0.01, "mean_absolute_difference_as_percent_of_the_mean_size": 0.3, "mean_absolute_difference_in_changes_between_members_as_percent_of_their_mean_size": 3.9}}}, {"quantity": "the threshold at 0 K of dissociative attachment, with the electron on what remains, in eV", "methods_and_checks": ["A threshold is the least energy that an electron has to bring for the parts at rest, with no barrier or resonance calculated, and a negative one means that the step gives out energy. Single points in PySCF, in a triple-zeta basis with diffuse functions (quadruple zeta for CCSD(T)), on ωB97X-D3(BJ) structures, with a shared spin–orbit shift and, unless the value is vertical, zero-point energy. A member may never have been made. Each ion has the lowest form that any start reached. Other isomers weren't searched for, and may lie lower. Thresholds of attachment aren't checked against measurements."], "members": [{"member": "e⁻ + SiCl4 → SiCl3⁻ + Cl", "ωB97M-V": 1.71, "PBE0-D3(BJ)": 1.76, "r²SCAN-D4": 1.84, "B2GP-PLYP-D3(BJ)": 1.75, "CCSD(T)": 1.77}, {"member": "e⁻ + SiCl3(NMe2) → SiCl2(NMe2)⁻ + Cl", "ωB97M-V": 2.42, "PBE0-D3(BJ)": 2.47, "r²SCAN-D4": 2.53, "B2GP-PLYP-D3(BJ)": 2.46, "CCSD(T)": 2.44}, {"member": "e⁻ + SiCl2(NMe2)2 → SiCl(NMe2)2⁻ + Cl", "ωB97M-V": 3.28, "PBE0-D3(BJ)": 3.33, "r²SCAN-D4": 3.33, "B2GP-PLYP-D3(BJ)": 3.33, "CCSD(T)": 3.27}, {"member": "e⁻ + SiCl(NMe2)3 → Si(NMe2)3⁻ + Cl", "ωB97M-V": 4.09, "PBE0-D3(BJ)": 4.09, "r²SCAN-D4": 4.07, "B2GP-PLYP-D3(BJ)": 4.13}], "agreement": {"margin": 0.05, "all methods": {"on_each_member's_sign": {"agree": 4, "disagree": 0}, "on_each_pair's_order": {"agree": 6, "disagree": 0}}, "PBE0-D3(BJ) against ωB97M-V": {"on_each_member's_sign": {"agree": 4, "disagree": 0}, "on_each_pair's_order": {"agree": 6, "disagree": 0}, "mean_difference": 0.0375, "mean_absolute_difference_as_percent_of_the_mean_size": 1.3, "mean_absolute_difference_in_changes_between_members_as_percent_of_their_mean_size": 1.9}, "r²SCAN-D4 against ωB97M-V": {"on_each_member's_sign": {"agree": 4, "disagree": 0}, "on_each_pair's_order": {"agree": 6, "disagree": 0}, "mean_difference": 0.0675, "mean_absolute_difference_as_percent_of_the_mean_size": 2.7, "mean_absolute_difference_in_changes_between_members_as_percent_of_their_mean_size": 6.4}, "B2GP-PLYP-D3(BJ) against ωB97M-V": {"on_each_member's_sign": {"agree": 4, "disagree": 0}, "on_each_pair's_order": {"agree": 6, "disagree": 0}, "mean_difference": 0.0425, "mean_absolute_difference_as_percent_of_the_mean_size": 1.5, "mean_absolute_difference_in_changes_between_members_as_percent_of_their_mean_size": 0.4}, "CCSD(T) against ωB97M-V": {"on_each_member's_sign": {"agree": 3, "disagree": 0}, "on_each_pair's_order": {"agree": 3, "disagree": 0}, "mean_difference": 0.0233, "mean_absolute_difference_as_percent_of_the_mean_size": 1.2, "mean_absolute_difference_in_changes_between_members_as_percent_of_their_mean_size": 4.5}}}]}